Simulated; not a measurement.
{"formula": "Y2ScMgC", "space_group": "P4/mmm", "property": "relaxed structure and formation energy", "method": {"name": "r²SCAN", "program": "dft", "known_error": "On alloys and other crystals with few anions or none in our tests, it missed measured formation enthalpies by 0.05 eV per atom and volumes by 1.5% on average. Its competing phases and elements may have used any of our builds. Put on one zero, their energies agreed within 0.13 meV per atom in nine of ten, but about one magnetic run in fifty ended in another state."}, "notes": ["A learned potential took the relaxation's first steps, and DFT finished it. No distortion of lower symmetry was looked for, except any that an order of spins or orbitals brings, so the crystal may be unstable against one.", "The hull is built from a list of measured and predicted phases of these elements, in the same method. Most of those were relaxed by a learned potential and then loosely by DFT, which in a few left the potential's cell as it was.", "In our tests the cohesive energies of 22 transition metals missed by 0.4 eV per atom on average, and a compound carries its elements' errors in proportion.", "The states at the Fermi level are averaged over about 0.1 eV.", "Our list of phases has no other structure of this formula, so none was compared."], "caution": "Some of these results are doubtful; see the notes after them.", "values": {"formation_energy_eV_per_atom": -0.333, "energy_above_hull_meV_per_atom": 17, "cohesive_energy_eV_per_atom": 4.65, "band_gap_eV": 0.0, "states_at_fermi_level_per_eV_per_atom": 0.83, "unenhanced_sommerfeld_coefficient_mJ_per_K2_per_mol_of_atoms": 1.96, "density_g_per_cm3": 3.73, "volume_Å3_per_atom": 23.05, "magnetic_order": "ferromagnetic", "kind_of_order_is_decided_in_this_method": false, "net_moment_μB_per_formula_unit": 0.37, "dimensions_of_bonding": 3, "is_polar": false, "nearest_neighbours_Å": {"Sc–C": 2.27, "Y–C": 2.52, "Y–Mg": 3.39}, "neighbours": {"Y": "2 C at 2.52 Å (180° apart), 4 Sc at 3.39 Å, 4 Mg at 3.39 Å and 4 Y at 3.56 Å", "Sc": "2 C at 2.27 Å (180° apart), 8 Y at 3.39 Å and 4 Mg at 3.56 Å", "Mg": "8 Y at 3.39 Å and 4 Sc at 3.56 Å [cuboctahedron]", "C": "2 Sc at 2.27 Å (180° apart) and 4 Y at 2.52 Å [CSc₂Y₄ octahedron]"}, "lowest_mixture_of_other_formulas": [{"formula": "Y4Mg2C", "space_group": "Cmmm", "share_of_atoms": 0.7, "formation_energy_eV_per_atom": -0.251, "structure_is_from": "OQMD"}, {"formula": "Sc2C", "space_group": "R-3m", "share_of_atoms": 0.3, "formation_energy_eV_per_atom": -0.579, "structure_is_by_analogy": true}], "energy_above_that_mixture_meV_per_atom": 17}, "structure": {"cell": {"a": 5.04, "c": 4.538}, "sites": [["Y", "2e", 0, 0.5, 0.5], ["Sc", "1a", 0, 0, 0], ["Mg", "1c", 0.5, 0.5, 0], ["C", "1b", 0, 0, 0.5]], "relaxed_in": "r²SCAN", "before_relaxation": {"source": "a calculated one from the Alexandria database", "space_group": "P4/mmm", "cell": {"a": 5.046, "c": 4.526}, "sites": [["Y", "2e", 0, 0.5, 0.5], ["Sc", "1a", 0, 0, 0], ["Mg", "1c", 0.5, 0.5, 0], ["C", "1b", 0, 0, 0.5]]}}, "notes_on_the_results": {"notes": ["The formation energy is relative to hcp Y (ferromagnetic in r²SCAN, unlike the real metal; the moments lower that metal by about 40 meV per Y atom), hcp Sc (ferromagnetic in r²SCAN, unlike the real metal; the moments lower that metal by about 40 meV per Sc atom), hcp Mg and graphite.", "The magnetic order is undecided, since the lowest states are too close to rank with confidence. DFT often gives a metal weak moments that the real one lacks, so this one's may not be real."]}, "run_times": {"relaxation_and_ground_state": ["The learned potential PET-MAD, first guess at the structure, which DFT may not use (5 atoms): 10 s on 4 vCPUs (AMD EPYC).", "r²SCAN single point, 9 runs: from 5 s (5 atoms, 384 k-points, light settings) to 20 s (10 atoms, 192 k-points, spin-polarised, light settings) on 4 vCPUs (AMD EPYC), summing to 95 s.", "r²SCAN single point (10 atoms, 192 k-points, spin-polarised, light settings): 11 s on 16 vCPUs (AMD EPYC).", "r²SCAN relaxation, 2 runs (5 atoms): 15 s (320 k-points, spin-polarised, 5 steps) and 15 s (768 k-points, 4 steps) on 4 vCPUs (AMD EPYC).", "r²SCAN single point with band energies (5 atoms, 768 k-points, bands at 183 k-points, spin-polarised): 8 s on 16 vCPUs (Intel Xeon).", "Together these used 14 vCPU-minutes."]}}